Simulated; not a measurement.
{"formula": "LaSc2Co", "space_group": "P4/mmm", "property": "Bader charges", "method": {"name": "r²SCAN, with Bader's analysis of the density", "program": "our DFT code", "known_error": "In our tests on over 100 crystals, our DFT code's and VASP's mean charges of an element differed by 0.01 e in the median, and by about 0.3 e at most, in perchlorates, where our DFT code's match a calculation with all the electrons."}, "notes": ["A Bader charge is not an oxidation state: in a salt it's usually smaller, and in an alloy it also counts how the atoms share the space.", "Our own script averages the atoms' charges, and gives any maximum of the density on a bond between two like atoms of a non-metal or metalloid to those atoms.", "Electrons between the atoms, as in an electride, count as an atom's unless the density has a maximum there.", "The remaining notes are on the crystal's structure and ground state.", "r²SCAN puts the magnetic metals Cr, Fe and Co too low in energy beside many of their compounds, so one that has been made can seem unstable, most of all where that element is among its competing phases.", "r²SCAN can give a metal moments that are too large, or that the real one lacks, and can choose the wrong order."], "structure": {"cell": {"a": 3.246, "c": 8.752}, "sites": [["La", "1a", 0, 0, 0], ["Sc", "2h", 0.5, 0.5, 0.3296], ["Co", "1b", 0, 0, 0.5]], "relaxed_in": "r²SCAN", "starting_structure": "a calculated one from the Alexandria database"}, "values": {"mean_charges_e": {"La": -0.22, "Sc": 1.17, "Co": -2.11}, "mean_basin_volumes_Å3": {"La": 35.2, "Sc": 15.0, "Co": 27.0}}, "ground_state": {"method": "r²SCAN", "program": "our DFT code", "energy_above_hull_meV_per_atom": 29, "magnetic_order": "ferrimagnetic"}, "run_times": {"this_property": ["Our DFT code, r²SCAN single point with Bader charges (4 atoms, 2,312 k-points, spin-polarised): 60 s on 4 vCPUs (AMD EPYC)."]}}